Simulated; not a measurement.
{"material": "amorphous SiO₂/largely crystalline HfO₂ with an oxide layer of 75% Th and 25% B", "family": "dipole layers between amorphous silica and largely crystalline hafnia", "design": {"dopant": "B", "codopant": "Th", "share": 75}, "added_cations_1e14_per_cm2": {"B": 1.81, "Th": 5.44}, "method": "Learned potentials made this structure. NEP89 quenched the two films, and PET-MAD relaxed them, and then, with every mass set to 25 u, melted the middle of the stack at 5000 K, held it at 3200 K for 4.5 ps, cooled it to 1400 K in 9 ps and then to 100 K, and relaxed it. r²SCAN at 500 eV (PAW, Γ point, dipole correction) then relaxed it for up to 12 steps, towards 0.12 eV/Å. Atoms tagged 0 stayed where the potentials put them, and those tagged 2 moved as one body. The undoped stacks' and crystalline oxides' values were calculated beforehand in the DFT code, with the same PAW files. A threshold shift is the vacuum step of a blank, which is the same stack with a layer of HfO₂, less this stack's.", "check_against_measurements": "This method missed its check: for six elements, differences between mean shifts were 0.32 V off, where 0.25 was allowed and predicting no change gives 0.44. That supports a large change's direction, and not its size. The other quantities are unchecked. No measured shift was compared for B. No measured shift was compared for Th.", "limits": "There is no silicon channel, gate metal or fixed charge, and the layer was put at the interface by hand. The potentials have no explicit long-range electrostatics. PET-MAD's energies favour large dipoles more than r²SCAN's do, so it probably exaggerates differences between layers. The slab's free faces can set its gap. The melt's height is fixed by an assumed volume for each oxide, which the added thickness mostly repeats.", "note": "This is one small glass. Its step scatters from glass to glass by 0.6 to 1.2 V, depending on the layer, so only the mean of many is a prediction. A state's shares are as the DFT code divides it among the atoms, and another division would give other shares.", "zero_of_the_shifts": "The blank only adds HfO₂ to HfO₂, which should shift nothing, yet its vacuum step lies 0.26 ± 0.05 V from that of the stack with no layer, for an unknown cause. So the zero of these shifts is unsure by about that much, and those from the blank were mostly more negative than the measured ones.", "threshold_shift_of_all_cells_V": {"mean": -0.376, "standard_error": 0.064, "cells": 128, "mean_from_the_stack_with_no_layer": -0.111}, "r2SCAN": {"vacuum_step_hafnia_less_silica_eV": 1.119, "slab_gap_eV": 2.032, "highest_filled_state_shares": {"O": 0.94, "Si": 0.01, "Hf": 0.0, "B": 0.0, "Th": 0.04}, "lowest_empty_state_shares": {"O": 0.53, "Si": 0.47, "Hf": 0.0, "B": 0.0, "Th": 0.0}, "threshold_shift_V": -2.763, "largest_force_left_eV_per_angstrom": 0.093, "dopants": {"B": {"effective_coordination_number": 2.89, "oxygen_bond_angstrom": 1.372, "share_of_its_oxygens_on_Si": 0.5, "share_of_its_oxygens_on_Hf": 0.0}, "Th": {"effective_coordination_number": 5.43, "oxygen_bond_angstrom": 2.328, "share_of_its_oxygens_on_Si": 0.26, "share_of_its_oxygens_on_Hf": 0.59}}, "Si_O_Si_bridges": 43, "oxygens_on_one_Si": 9, "O_O_bonds": 0}, "structure_from_the_learned_potentials": {"cell_angstrom": [10.5, 10.5, 30.0], "elements": "O O O O O O Si Si Si O O O Si O Si Si Si Si O O O O O Si O O O Si O O Si O O O Si O O O Si O O Si O O O O O Si Si O Si O O O O O Si O O Si O Si O Si Si Si O O Si O O O O Hf Hf O Hf Hf O O Hf O O O Hf O O O O O O O Hf O Hf O O O O O Hf Hf O O O Hf Hf Hf O Hf O Hf O O O Hf O Hf O O O O O Hf O O O O O Hf O O Hf O Hf O O O Hf O O Hf Hf O O B O O O O O O O Th O Th O O O O O Th B Th Th O Th", "tags": "11001100000011010001100001110101101101101100000100001011100001010101011112222112122221212122212121222122211211112112121221211112221211111111221211111111111111111111111", "positions_angstrom": [[5.856, 4.317, 14.182], [2.761, 3.657, 13.983], [2.245, 6.961, 6.166], [9.739, 0.756, 5.38], [0.606, 1.238, 11.212], [6.012, 9.899, 10.789], [4.377, 3.445, 6.948], [8.325, 4.834, 6.728], [2.793, 5.748, 7.095], [3.972, 4.904, 6.316], [1.731, 2.239, 9.018], [9.006, 8.667, 5.708], [8.922, 9.945, 13.7], [4.067, 9.809, 12.682], [6.05, 4.673, 8.956], [4.446, 9.54, 11.196], [5.438, 9.182, 6.784], [8.047, 7.608, 6.505], [8.058, 1.578, 7.151], [2.827, 2.575, 11.51], [4.035, 8.024, 10.626], [2.16, 9.079, 7.917], [0.265, 2.458, 6.956], [9.608, 6.411, 8.739], [4.755, 3.789, 8.508], [6.456, 5.405, 12.163], [5.733, 5.664, 16.72], [0.375, 10.146, 11.486], [3.973, 8.956, 6.109], [0.47, 5.719, 12.603], [6.451, 1.424, 7.028], [8.874, 4.235, 11.928], [2.282, 1.134, 13.67], [10.213, 9.863, 7.587], [10.201, 4.983, 11.412], [0.653, 3.88, 10.693], [1.187, 9.284, 5.51], [5.667, 6.195, 9.475], [3.148, 2.408, 13.11], [9.506, 5.06, 7.841], [9.616, 6.036, 10.295], [6.078, 2.732, 13.756], [5.422, 9.258, 8.427], [1.712, 4.614, 7.567], [3.032, 2.526, 6.834], [6.487, 8.022, 6.378], [5.645, 2.652, 6.316], [4.41, 7.133, 9.392], [9.346, 2.083, 6.29], [3.34, 6.514, 8.407], [2.411, 8.58, 6.381], [6.914, 4.845, 7.575], [9.117, 8.54, 14.501], [8.411, 7.38, 8.114], [0.566, 9.43, 10.047], [9.443, 9.846, 12.125], [1.459, 2.476, 10.616], [0.404, 7.352, 8.51], [8.251, 6.157, 5.791], [1.647, 2.975, 7.589], [6.047, 0.08, 6.225], [2.637, 10.045, 13.481], [5.942, 1.275, 8.561], [7.318, 4.125, 11.638], [10.173, 9.781, 5.966], [5.389, 0.072, 9.429], [8.738, 3.546, 5.807], [3.876, 0.108, 10.054], [0.667, 8.96, 8.531], [4.695, 1.956, 13.416], [1.508, 9.495, 12.476], [7.312, 10.183, 13.676], [3.203, 6.694, 17.408], [1.908, 4.421, 23.088], [8.905, 4.414, 23.094], [0.156, 0.279, 22.796], [0.161, 7.004, 24.189], [7.177, 8.316, 20.39], [5.422, 7.116, 19.971], [7.159, 5.53, 22.809], [8.959, 5.677, 19.005], [7.159, 0.281, 22.803], [5.41, 5.86, 24.62], [0.14, 3.001, 22.605], [3.657, 1.751, 24.189], [8.873, 9.503, 21.013], [1.906, 0.611, 24.606], [9.905, 9.626, 18.601], [5.404, 3.049, 24.573], [6.715, 1.913, 18.494], [1.916, 8.304, 24.552], [3.675, 8.253, 22.601], [0.152, 1.752, 24.188], [7.007, 9.923, 19.128], [3.666, 7.006, 24.188], [0.198, 6.988, 18.679], [8.912, 8.301, 24.566], [3.474, 4.12, 18.846], [1.912, 5.864, 24.612], [1.899, 3.051, 24.555], [5.411, 9.666, 23.084], [10.456, 3.128, 20.511], [8.908, 0.606, 24.614], [3.66, 0.281, 22.794], [5.416, 8.302, 24.564], [10.44, 8.458, 20.261], [5.445, 7.182, 17.884], [5.41, 4.415, 23.097], [9.028, 1.819, 19.974], [5.208, 0.36, 19.246], [1.829, 9.165, 20.824], [3.274, 2.494, 17.441], [5.402, 0.606, 24.612], [7.905, 10.055, 16.619], [9.111, 2.187, 17.035], [7.155, 1.752, 24.196], [1.884, 3.707, 20.982], [8.907, 9.665, 23.087], [8.762, 5.589, 16.986], [8.914, 5.859, 24.618], [3.665, 3.002, 22.608], [5.344, 9.483, 20.995], [3.663, 5.528, 22.804], [3.642, 8.054, 20.554], [10.472, 4.223, 14.412], [5.476, 1.721, 20.715], [3.104, 9.444, 14.866], [8.898, 3.049, 24.572], [7.153, 2.999, 22.611], [1.909, 9.67, 23.081], [8.89, 4.259, 20.966], [0.157, 5.527, 22.803], [3.822, 3.091, 20.545], [3.365, 1.536, 19.301], [7.081, 2.981, 20.385], [7.464, 7.399, 18.412], [8.866, 7.047, 20.52], [4.754, 6.311, 13.628], [8.52, 0.625, 18.278], [5.48, 4.206, 20.98], [0.155, 8.252, 22.603], [7.163, 7.006, 24.195], [1.946, 5.514, 18.548], [7.165, 8.25, 22.606], [1.529, 6.032, 14.708], [5.677, 5.438, 13.306], [2.514, 6.492, 20.152], [7.333, 4.402, 18.945], [4.696, 3.314, 16.386], [1.966, 3.99, 16.809], [1.852, 1.19, 16.71], [5.25, 8.518, 16.45], [4.57, 0.631, 17.18], [2.658, 9.438, 17.017], [4.015, 9.081, 18.844], [7.014, 3.808, 16.789], [0.14, 4.392, 18.986], [6.814, 2.103, 15.027], [9.779, 0.669, 14.38], [6.862, 2.758, 12.348], [6.965, 3.989, 10.057], [9.332, 8.02, 16.615], [0.662, 5.324, 13.948], [0.256, 2.338, 15.492], [6.025, 10.311, 15.413], [0.848, 8.599, 16.372], [3.55, 5.315, 15.391]]}, "structure_after_r2SCAN": {"cell_angstrom": [10.5, 10.5, 30.0], "elements": "O O O O O O Si Si Si O O O Si O Si Si Si Si O O O O O Si O O O Si O O Si O O O Si O O O Si O O Si O O O O O Si Si O Si O O O O O Si O O Si O Si O Si Si Si O O Si O O O O Hf Hf O Hf Hf O O Hf O O O Hf O O O O O O O Hf O Hf O O O O O Hf Hf O O O Hf Hf Hf O Hf O Hf O O O Hf O Hf O O O O O Hf O O O O O Hf O O Hf O Hf O O O Hf O O Hf Hf O O B O O O O O O O Th O Th O O O O O Th B Th Th O Th", "tags": "11001100000011010001100001110101101101101100000100001011100001010101011112222112122221212122212121222122211211112112121221211112221211111111221211111111111111111111111", "positions_angstrom": [[5.609, 4.332, 14.217], [2.492, 3.714, 13.945], [2.245, 6.961, 6.166], [9.739, 0.756, 5.38], [0.431, 1.219, 11.134], [5.929, 9.94, 10.816], [4.377, 3.445, 6.948], [8.325, 4.834, 6.728], [2.793, 5.748, 7.095], [3.972, 4.904, 6.316], [1.731, 2.239, 9.018], [9.006, 8.667, 5.708], [8.644, 10.004, 13.753], [3.871, 9.869, 12.648], [6.05, 4.673, 8.956], [4.356, 9.586, 11.2], [5.438, 9.182, 6.784], [8.047, 7.608, 6.505], [8.058, 1.578, 7.151], [2.65, 2.595, 11.506], [4.006, 8.04, 10.635], [2.16, 9.079, 7.917], [0.265, 2.458, 6.956], [9.608, 6.411, 8.739], [4.755, 3.789, 8.508], [6.24, 5.386, 12.191], [5.318, 5.725, 16.739], [0.164, 10.143, 11.486], [3.973, 8.956, 6.109], [0.334, 5.668, 12.581], [6.451, 1.424, 7.028], [8.706, 4.25, 11.915], [2.056, 1.145, 13.624], [10.213, 9.863, 7.587], [10.055, 4.948, 11.402], [0.462, 3.839, 10.625], [1.187, 9.284, 5.51], [5.66, 6.2, 9.45], [2.901, 2.445, 13.125], [9.506, 5.06, 7.841], [9.544, 6.039, 10.28], [5.834, 2.752, 13.809], [5.422, 9.258, 8.427], [1.712, 4.614, 7.567], [3.032, 2.526, 6.834], [6.487, 8.022, 6.378], [5.645, 2.652, 6.316], [4.379, 7.101, 9.446], [9.346, 2.083, 6.29], [3.34, 6.514, 8.407], [2.411, 8.58, 6.381], [6.914, 4.845, 7.575], [8.847, 8.617, 14.574], [8.411, 7.38, 8.114], [0.416, 9.416, 10.036], [9.238, 9.893, 12.163], [1.312, 2.458, 10.596], [0.404, 7.352, 8.51], [8.251, 6.157, 5.791], [1.647, 2.975, 7.589], [6.047, 0.08, 6.225], [2.422, 10.069, 13.45], [5.942, 1.275, 8.561], [7.145, 4.124, 11.704], [10.173, 9.781, 5.966], [5.351, 0.074, 9.424], [8.738, 3.546, 5.807], [3.814, 0.106, 9.993], [0.667, 8.96, 8.531], [4.453, 2.003, 13.413], [1.315, 9.488, 12.441], [7.024, 10.228, 13.723], [2.783, 6.669, 17.445], [1.333, 4.436, 23.178], [8.33, 4.43, 23.185], [-0.419, 0.295, 22.887], [-0.414, 7.02, 24.28], [6.638, 8.337, 20.482], [4.872, 7.181, 20.026], [6.584, 5.545, 22.9], [8.438, 5.713, 19.134], [6.584, 0.296, 22.894], [4.835, 5.876, 24.711], [-0.435, 3.016, 22.696], [3.082, 1.767, 24.28], [8.315, 9.538, 21.093], [1.331, 0.627, 24.697], [9.38, 9.657, 18.689], [4.83, 3.064, 24.664], [6.22, 1.951, 18.589], [1.341, 8.32, 24.643], [3.1, 8.269, 22.691], [-0.423, 1.768, 24.279], [6.475, 9.935, 19.193], [3.091, 7.022, 24.279], [-0.367, 7.028, 18.778], [8.336, 8.317, 24.657], [2.916, 4.134, 18.915], [1.337, 5.88, 24.703], [1.324, 3.066, 24.646], [4.836, 9.681, 23.175], [9.913, 3.164, 20.607], [8.332, 0.622, 24.704], [3.085, 0.296, 22.885], [4.841, 8.318, 24.654], [9.892, 8.493, 20.364], [4.972, 7.192, 17.954], [4.836, 4.431, 23.187], [8.506, 1.848, 20.059], [4.691, 0.39, 19.327], [1.266, 9.205, 20.932], [2.836, 2.537, 17.484], [4.827, 0.621, 24.702], [7.47, 10.06, 16.69], [8.633, 2.205, 17.139], [6.58, 1.768, 24.287], [1.337, 3.739, 21.076], [8.332, 9.681, 23.178], [8.275, 5.564, 17.093], [8.339, 5.874, 24.708], [3.09, 3.017, 22.698], [4.785, 9.523, 21.073], [3.088, 5.544, 22.895], [3.089, 8.121, 20.633], [10.132, 4.286, 14.407], [4.939, 1.75, 20.796], [2.84, 9.456, 14.837], [8.323, 3.065, 24.662], [6.578, 3.014, 22.702], [1.334, 9.685, 23.171], [8.344, 4.291, 21.047], [-0.418, 5.542, 22.894], [3.263, 3.109, 20.63], [2.868, 1.57, 19.332], [6.526, 3.027, 20.484], [6.983, 7.411, 18.518], [8.324, 7.075, 20.653], [4.522, 6.334, 13.638], [7.997, 0.655, 18.394], [4.906, 4.232, 21.054], [-0.42, 8.267, 22.694], [6.588, 7.021, 24.286], [1.446, 5.556, 18.589], [6.59, 8.266, 22.696], [1.23, 6.068, 14.727], [5.432, 5.448, 13.333], [1.99, 6.547, 20.175], [6.785, 4.461, 19.055], [4.253, 3.387, 16.432], [1.508, 3.996, 16.796], [1.431, 1.231, 16.718], [4.828, 8.577, 16.562], [4.131, 0.684, 17.204], [2.255, 9.512, 17.004], [3.438, 9.161, 18.923], [6.591, 3.837, 16.909], [-0.357, 4.426, 19.078], [6.472, 2.112, 15.12], [9.476, 0.758, 14.405], [6.688, 2.768, 12.434], [6.871, 3.963, 10.098], [8.904, 8.062, 16.734], [0.397, 5.335, 13.964], [-0.189, 2.447, 15.633], [5.649, 10.327, 15.464], [0.452, 8.558, 16.529], [3.211, 5.345, 15.439]]}, "run_times": ["melt and quench of 2 cells with the learned potential PET-MAD, 64 runs (167 atoms): 2,367 to 5,486 s each on 4 vCPUs (AMD EPYC, Intel Xeon).", "r²SCAN relaxation, 128 runs (167 atoms): 151 to 1,305 s each on 16 vCPUs (AMD EPYC, Intel Xeon).", "HSE06 single point, 4 runs (167 atoms): 779 to 1,494 s each on 16 vCPUs (AMD EPYC, Intel Xeon)."]}